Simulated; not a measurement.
{"formula": "ScPd2Ga", "space_group": "P6_3/mmc", "property": "Bader charges", "method": {"name": "r²SCAN, with Bader's analysis of the density", "program": "our DFT code", "known_error": "In our tests on over 100 crystals, our DFT code's and VASP's mean charges of an element differed by 0.01 e in the median, and by about 0.3 e at most, in perchlorates, where our DFT code's match a calculation with all the electrons."}, "notes": ["A Bader charge is not an oxidation state: in a salt it's usually smaller, and in an alloy it also counts how the atoms share the space.", "Our own script averages the atoms' charges, and gives any maximum of the density on a bond between two like atoms of a non-metal or metalloid to those atoms.", "Electrons between the atoms, as in an electride, count as an atom's unless the density has a maximum there."], "values": {"mean_charges_e": {"Sc": 1.67, "Pd": -0.99, "Ga": 0.31}, "mean_basin_volumes_Å3": {"Sc": 11.1, "Pd": 20.7, "Ga": 15.4}}, "structure": {"cell": {"a": 4.278, "c": 8.559}, "sites": [["Sc", "2c", "1/3", "2/3", 0.25], ["Pd", "4f", "1/3", "2/3", 0.5851], ["Ga", "2a", 0, 0, 0]], "relaxed_in": "r²SCAN", "starting_structure": "a calculated one from the Alexandria database"}, "ground_state": {"method": "r²SCAN", "program": "our DFT code", "energy_above_hull_meV_per_atom": 18, "magnetic_order": "none"}, "notes_on_the_results": {"notes": ["The remaining notes are on the crystal's structure and ground state.", "The crystal lies 18 meV per atom above another structure of this formula, a measured one (COD 1523491) in space group Fm-3m."]}, "run_times": {"this_property": ["Our DFT code, r²SCAN single point with Bader charges (8 atoms, 864 k-points): 22 s on 4 vCPUs (AMD EPYC)."]}}